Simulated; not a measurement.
{"formula": "K2SnS6O21", "space_group": "P-3", "property": "point defect", "of": {"defect": "Sn vacancy"}, "method": {"name": "r²SCAN supercell at one k-point, searched from several starting structures in PBEsol, corrected for its size, and set against HSE06's band edges", "program": "VASP 6.6.1, with our DFT code for the band edges and the permittivity, and pydefect 0.10.1 for the correction"}, "notes": ["Each charge's spin was chosen at a k-point that splits degenerate levels, and in PBEsol unless another came close there, so a higher one may be the true one. Only the nearest neighbours are listed, so longer bonds may be left out.", "The remaining notes are on the crystal's structure and ground state.", "The gap in r²SCAN is typically 20 to 30% too narrow, by our tests."], "caution": "Some of these results are doubtful; see the notes after them.", "structure": {"cell": {"a": 9.907, "c": 10.766}, "sites": [["K", "2d", "1/3", "2/3", 0.0591], ["K", "2d", "1/3", "2/3", 0.636], ["Sn", "2c", 0, 0, 0.2595], ["S", "6g", 0.0574, 0.3372, 0.8437], ["S", "6g", 0.1669, 0.8096, 0.3528], ["O", "6g", 0.0024, 0.6658, 0.2995], ["O", "6g", 0.0495, 0.6553, 0.0724], ["O", "6g", 0.053, 0.1836, 0.8557], ["O", "6g", 0.063, 0.1894, 0.3712], ["O", "6g", 0.1505, 0.4342, 0.2602], ["O", "6g", 0.1818, 0.7529, 0.4704], ["O", "6g", 0.2133, 0.4648, 0.8381]], "relaxed_in": "r²SCAN", "starting_structure": "a calculated one from the Materials Project"}, "values": {"stable_charges": null, "transition_levels": null, "formation_energy_with_fermi_level_at_valence_band_top_eV": null, "formation_energy_with_fermi_level_in_mid_gap_eV": null}, "ground_state": {"method": "r²SCAN", "program": "our DFT code", "energy_above_hull_meV_per_atom": 0, "magnetic_order": "none"}, "notes_on_the_results": {"notes": ["Charges from +2 to −4 were calculated, in a supercell of 60 atoms whose images lie 9.9 Å apart. There, at one mean-value k-point, away from Γ, VASP relaxed 52 defect structures with PBEsol, and then, with r²SCAN, the best at each charge that the defect held. A relaxation stops, often at its first step in the second functional, once it is predicted to gain under 4 meV more in the first or 8 meV in the second, and that gain is counted. One that runs out of steps may have up to 50 meV left. The size correction (after Kumagai and Oba) uses a static permittivity taken as 4.1 to 5.1 by axis. In our DFT code's perturbation theory with r²SCAN a polar vibration is too near zero in frequency to fix the permittivity, and that vibration is taken as real and very soft.", "The band edges are HSE06's, by our DFT code, 5.8 eV apart. Aligned by the mean electrostatic potential, HSE06's valence-band top lies 0.87 eV below r²SCAN's, and its conduction-band bottom 0.33 eV above r²SCAN's, whose gap is 4.57 eV with the supercell's settings. These values leave out spin–orbit coupling, which hardly changes the ground state's gap. Unless it is said below, a deep level stays put while those edges move, so its depth changes by that edge's shift.", "The defect's levels aren't settled, since at a charge of +2 and 0 the whole cell rearranged. Started from the same rearrangement, the perfect supercell gains nothing that matters in PBEsol, so the rearrangement is the defect's own, and reaches too far for this cell.", "The study goes on without counting those runs of the defect, so none of the numbers below is settled. As the Fermi level rises through the gap, the defect's charge goes from +2 to 0, then −2, then −3. (+2/0) isn't settled: at a charge of +1, its electron might trap itself in so polar a crystal, and no distortion that would trap it was calculated. Whatever that state's energy, the charges +2 and 0 cross 0.50 eV above the valence-band top and 5.26 eV below the conduction-band bottom. The charge of 0 may not be stable at all, since the state at a charge of +1 may lie lower. (0/−2) isn't settled: at a charge of −1, its hole might trap itself in so polar a crystal, and no distortion that would trap it was calculated. Whatever that state's energy, the charges 0 and −2 cross 2.93 eV above the valence-band top and 2.83 eV below the conduction-band bottom. The charge of 0 may not be stable at all, since the state at a charge of −1 may lie lower. (−2/−3) isn't settled: it comes out 3.62 eV above the valence-band top and 2.15 eV below the conduction-band bottom, but would move towards the trapped hole's level by as much as that one is too deep. The crossing (−2/−4) doesn't depend on that, and lies 4.99 eV above the valence-band top.", "At a charge of −4, its 6 nearest O (at first 2.04 Å away) move by 0.1 to 0.3 Å outwards. At a charge of −2, one O atom nearby moves 1.0 Å towards the site, and then has 1 O at 1.49 Å and 1 S at 1.63 Å, while 7 other O atoms move 0.6 to 1.0 Å. At a charge of 0, with two unpaired electrons and 74% of the atoms' spin on six O, one O atom nearby moves 1.0 Å towards the site, and then has 1 S at 1.41 Å, while 9 other O atoms move 0.5 to 0.9 Å, and two O have formed a bond of 1.49 Å. At a charge of +2, one O atom nearby moves 1.2 Å towards the site, and then has 1 S at 1.40 Å, while 14 other O atoms move 0.6 to 1.1 Å, and 6 atoms have between them formed 3 O–O bonds of 1.49 Å. At a charge of −3 the defect has the trapped hole. It is shared by two O, which close from 2.41 to 2.24 Å and hold 60% and 30% of its orbital. Another bond of 1.66 Å, between one O and one S, lengthens by 0.18 Å.", "Formation energy, not settled: 4.80 eV with the Fermi level in mid-gap (3.79 eV at the valence-band top and −3.01 eV at the conduction-band bottom), under the conditions of growth that favour the defect most, with a chemical potential, counted from the element at 0 K, of −5.01 eV for Sn, in equilibrium with O₂ gas at 1000 K and 1 bar, solid K₂S₅O₁₆ from the Materials Project and solid SO₃ from the Materials Project. Under the conditions that favour it least, it costs 2.01 eV more. Where the energy is below zero, the defect would form until it had moved the Fermi level.", "At a charge of +2, +1, 0, −1 and −2 at least one starting structure didn't settle, or rearranged the whole cell, and is left out. At a charge of −2 or above, the vacancy's holes can bond the anions around it in many ways. So further starting structures brought those anions together, or moved one towards the empty site. The most promising new structures, if any, were also relaxed in r²SCAN, and count where it finds them clearly lower. A still lower one isn't ruled out.", "These further numbers aren't settled. States at a charge of +2 and 0 aren't counted, since the whole cell rearranged. States at a charge of +1 and −1 aren't counted, since this method can't put a further, loosely held hole on the same footing as the trapped first one. If they are counted, then by r²SCAN's own states, at +2, +1, 0, −1, −2, −3 and −4, without the trapped one, (+2/0) lies 1.07 eV above the valence-band top, the metastable (+2/+1) lies 1.12 eV above the valence-band top, (0/−1) lies 2.33 eV above the valence-band top and (−1/−2) lies 2.13 eV below the conduction-band bottom. The formation energy in mid-gap is then 4.14 eV, under the conditions of growth that favour the defect most."], "on_the_method": {"known_error": "This sort of defect wasn't checked systematically, but donors' levels deeper than 0.1 eV were 0.4 eV from measured ones on average, and anion vacancies' 0.6 eV; formation energies were 0.5 eV off for Schottky and Frenkel pairs, nearly all in halides, and a like calculation of neutral oxygen vacancies was 0.8 eV off."}}, "run_times": {"this_property": ["Our DFT code, r²SCAN single point (60 atoms, 12 k-points): 7 s on 16 vCPUs (AMD EPYC).", "Our DFT code, HSE06 single point with band energies (60 atoms, 9 k-points, bands at 2 k-points): 3.2 min on 32 vCPUs (Intel Xeon).", "Our DFT code, r²SCAN single point with band energies (60 atoms, 3×3×3 k-mesh, bands at 4 k-points): 17 s on 16 vCPUs (Intel Xeon).", "Our DFT code, r²SCAN DFPT Γ-point phonons, permittivity and Born charges with their ground state (60 atoms, 12 k-points, further k-points of its own for the field's response): 8.0 min on 16 vCPUs (Intel Xeon).", "pydefect, finite-size charge corrections, 56 runs: 2 to 3 s each on 4 vCPUs, summing to 2.0 min.", "Its runs, timed or not, include those on the perfect crystal, and any on an element, but not those behind its hull of competing phases."]}}